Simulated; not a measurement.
{"formula": "ScB2", "space_group": "P6/mmm", "property": "relaxed structure and ground state", "method": {"name": "optB86b-vdW", "program": "VASP 6.6.1", "in_general": "The crystal is relaxed with density functional theory in VASP, a plane-wave PAW code, using optB86b-vdW, a nonlocal van der Waals functional, with spin. DFT starts from a learned potential's guess (PET-MAD or PET-OMat) where that lies near the starting structure, and from the starting structure too where the guess goes far. A few collinear magnetic orders are tried wherever a moment survives, and the relaxation keeps the starting symmetry unless such an order lowers it. All this is at 0 K, for perfectly ordered crystals, without zero-point energy, spin–orbit coupling or a Hubbard U. VASP gives the energies, forces and stresses, and our own optimiser moves the atoms and the cell, with the stress corrected for the finite cutoff."}, "values": {"volume_Å3_per_atom": 9.97, "density_g_per_cm3": 3.7, "formation_energy_eV_per_atom": -0.905, "band_gap_eV": 0.0, "magnetic_order": "none"}, "structure": {"cell": {"a": 3.138, "c": 3.508}, "sites": [["Sc", "1a", 0, 0, 0], ["B", "2d", "1/3", "2/3", 0.5]], "relaxed_in": "optB86b-vdW", "starting_structure": "a measured one from the Crystallography Open Database", "before_relaxation": {"space_group": "P6/mmm", "cell": {"a": 3.15, "c": 3.52}, "sites": [["Sc", "1a", 0, 0, 0], ["B", "2d", "1/3", "2/3", 0.5]]}}, "measured": ["Measured at an unlisted temperature: a = 3.150 Å and c = 3.520 Å (Inorganic Materials (USSR) 3, 1304, 1967; COD 1510831). The relaxed volume is 1.1% smaller."], "notes_on_the_results": {"notes": ["Relaxed ScB₂: space group P6/mmm, 3 atoms in the primitive cell, 9.97 Å³ per atom, 3.70 g/cm³", "Neighbours: Sc has 12 B at 2.52 Å and 8 Sc (6 at 3.14 and 2 at 3.51 Å). B has 3 B at 1.81 Å and 6 Sc at 2.52 Å.", "Formation energy: −0.905 eV per atom, from hcp Sc (space group P6_3/mmc) and α-rhombohedral B (space group R-3m).", "Magnetism: no moments. No lower state came from starting with parallel spins.", "Band gap (optB86b-vdW): none, so it is a metal. The density of states at the Fermi level, averaged over about 0.1 eV, is 0.32 per eV per atom."]}, "run_times": {"this_calculation": ["VASP, optB86b-vdW single point, 3 runs (3 atoms, light settings): from 12 s (900 k-points) to 25 s (900 k-points, spin-polarised) on 16 vCPUs, summing to 60 s.", "The learned potential PET-OMat, finite-difference Hessian to precondition DFT's relaxation, 2 runs (3 atoms): 9 s each on 4 vCPUs (AMD EPYC).", "VASP, optB86b-vdW relaxation, 2 runs (3 atoms, 3 steps): 34 s (900 k-points) and 72 s (4,335 k-points) on 16 vCPUs (AMD EPYC).", "VASP, optB86b-vdW single point with band energies (3 atoms, 1,617 k-points, bands at 288 k-points): 31 s on 16 vCPUs (AMD EPYC).", "Together these used 54 vCPU-minutes."]}}